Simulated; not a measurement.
{"formula": "YAu", "space_group": "Pnma", "property": "relaxed structure and formation energy", "method": {"name": "r²SCAN", "program": "our DFT code", "known_error": "On alloys and other crystals with few anions or none in our tests, it missed measured formation enthalpies by 0.05 eV per atom and volumes by 1.5% on average. Its competing phases and elements may have used any of our builds. Put on one zero, their energies agreed within 0.13 meV per atom in nine of ten, but about one magnetic run in fifty ended in another state."}, "notes": ["A learned potential took the relaxation's first steps, and DFT finished it. No distortion of lower symmetry was looked for, except any that an order of spins or orbitals brings, so the crystal may be unstable against one.", "The values with spin–orbit coupling rest on a further run, with no atom moved. All the others leave it out. In our tests on six compounds, our DFT code and VASP differed by 0.01 eV per atom on average in the coupling's effect on the formation energy.", "The hull is built from a list of measured and predicted phases of these elements, in the same method. Most of those were relaxed by a learned potential and then loosely by DFT, which in a few left the potential's cell as it was.", "In our tests the cohesive energies of 22 transition metals missed by 0.4 eV per atom on average, and a compound carries its elements' errors in proportion.", "The states at the Fermi level are averaged over about 0.1 eV.", "The formation energy is relative to hcp Y (ferromagnetic in r²SCAN, unlike the real metal; the moments lower that metal by about 40 meV per Y atom) and fcc Au."], "values": {"formation_energy_eV_per_atom": -0.947, "energy_above_hull_meV_per_atom": 10, "cohesive_energy_eV_per_atom": 4.72, "band_gap_eV": 0.0, "states_at_fermi_level_per_eV_per_atom": 0.85, "unenhanced_sommerfeld_coefficient_mJ_per_K2_per_mol_of_atoms": 1.99, "density_g_per_cm3": 9.97, "volume_Å3_per_atom": 23.81, "magnetic_order": "none", "formation_energy_with_spin_orbit_eV_per_atom": -0.989, "band_gap_with_spin_orbit_eV": 0.0, "states_at_fermi_level_with_spin_orbit_per_eV_per_atom": 0.71, "dimensions_of_bonding": 3, "is_polar": false, "nearest_neighbours_Å": {"Y–Au": 2.99}, "neighbours": {"Y": "7 Au at 2.99 to 3.07 Å", "Au": "7 Y at 2.99 to 3.07 Å and 2 Au at 2.99 Å"}, "shortest_distances_of_other_pairs_Å": {"Y–Y": 3.76}, "lowest_mixture_of_other_formulas": [{"formula": "Y3Au4", "space_group": "R-3", "share_of_atoms": 0.7, "formation_energy_eV_per_atom": -0.933, "structure_is_by_analogy": true}, {"formula": "Y2Au", "space_group": "Pnma", "share_of_atoms": 0.3, "formation_energy_eV_per_atom": -0.709, "structure_is_from": "the Materials Project"}], "energy_above_that_mixture_meV_per_atom": -82}, "measured": ["Measured on YAu (Pm-3m): volume 22.54 Å³/atom (diffraction)."], "structure": {"cell": {"a": 7.189, "b": 4.7, "c": 5.638}, "sites": [["Y", "4c", 0.1872, 0.25, 0.1509], ["Au", "4c", 0.0397, 0.25, 0.6558]], "relaxed_in": "r²SCAN", "before_relaxation": {"source": "a calculated one from the Alexandria database", "space_group": "Pnma", "cell": {"a": 7.192, "b": 4.762, "c": 5.668}, "sites": [["Y", "4c", 0.1872, 0.25, 0.1527], ["Au", "4c", 0.0398, 0.25, 0.6572]]}}, "notes_on_the_results": {"notes": ["The crystal lies 10 meV per atom above another structure of this formula, one from the Materials Project in space group Cmcm. That structure has a formation energy of −0.957 eV per atom and 23.8 Å³ per atom, and is listed with 4 atoms in its primitive cell. On its own mesh of k-points, that structure's gap is zero in r²SCAN. The Materials Project or the COD lists a sample in that space group.", "The relaxed crystal is itself among the listed phases, one built by analogy with a form of CeAu.", "No lower state came from starting with parallel or opposed spins."]}, "run_times": {"relaxation_and_ground_state": ["The learned potential PET-MAD, first guess at the structure, which DFT may not use (8 atoms): 15 s on 4 vCPUs (AMD EPYC).", "Our DFT code, r²SCAN single point, 10 runs (8 atoms): from 10 s (180 k-points, light settings) to 53 s (180 k-points, spin-polarised, light settings) on 4 vCPUs (Intel Xeon), summing to 4.5 min.", "Our DFT code, r²SCAN single point, 2 runs (16 atoms, 96 k-points, spin-polarised, light settings): 9 to 12 s each on 16 vCPUs (AMD EPYC).", "Our DFT code, r²SCAN relaxation (8 atoms, 200 k-points, 6 steps): 5 s on 16 vCPUs (AMD EPYC).", "Our DFT code, r²SCAN single point with band energies (8 atoms, 240 k-points, bands at 220 k-points): 6 s on 16 vCPUs (AMD EPYC).", "Our DFT code, r²SCAN single point with density of states (8 atoms, 96 k-points, 768-point k-mesh for the density of states): 28 s on 4 vCPUs (Intel Xeon).", "Our DFT code, r²SCAN+SOC single point with density of states (8 atoms, 96 k-points, 768-point k-mesh for the density of states): 36 s on 16 vCPUs (Intel Xeon).", "Together these used 39 vCPU-minutes."]}}